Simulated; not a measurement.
{"material": "amorphous Nb₂O₅", "defect": "interstitial Li", "method": "These results are calculated by density functional theory, in the hybrid HSE06 unless a key names another functional. The film is modelled by 6 periodic cells, with no surface, which were chosen from 8 for a low energy and a wide gap. First the learned potential PET-MAD-S 1.6 quenched them from the melt at about 60 K/ps, with springs to keep hot anions from pairing. r²SCAN then aged each by keeping whichever of over 100 local disturbances lowered it, and r²SCAN+rVV10 relaxed it to zero stress. Plain r²SCAN then relaxed its atoms once more. Each site is a random hollow of a cell. The film only relaxes about the defect, and isn't melted or annealed with it, so an impurity that was there during growth may be bonded otherwise. The search can move the defect by a bond or more, and to another place at each charge. Our plane-wave PAW DFT code relaxed each charge at fixed volume and spin, first in r²SCAN (500 eV) from distorted starts and from the neighbouring charges' structures, and then in HSE06 (450 eV) from the best of those, at Γ. Spin–orbit coupling and zero-point motion are left out. Charged cells have Kumagai and Oba's correction, and vertical levels that of Gake et al., both in our own code, with the film's dielectric constants from perturbation theory in r²SCAN, at Γ in one to three of its cells.", "known_error": "In our tests, mostly on vacancies, H and main-group guests in oxides and nitrides, a site's thermodynamic level in HSE06 moved by 0.05 eV in VASP at the same structures (root mean square), by 0.2 in a cell four times as large, and by 0.2 with 60% more starts, which moved a mean of six sites by 0.1. Most hardly moved, and a few by 1 eV or more. Those starts moved HSE06's vertical levels by 0.4 eV, and formation energies in both HSE06 and r²SCAN by 0.2, apart from two sites in Si₃N₄. Where we compared them, HSE06's gaps of such cells lay from about 1.5 eV under measured ones (SiO₂ and AlN) to about 1 over (Nb₂O₅), so whether a level near an edge is in a real film's gap isn't settled.", "check_against_measurements": "In HSE06, eleven vertical levels in amorphous oxides were 0.9 eV from measured absorption, photoemission and detrapping energies (root mean square), which misses our bar of 0.6, though an absorption also has the attraction that these leave out. The error in a change was 1.2 eV, against 2.1 for predicting none. HSE06's thermodynamic levels in two silicate glasses failed against redox potentials in melts: under 80% of pairs were in order, and changes were worse than predicting none. A melt compensates each charge and these cells don't, and the errors follow the defect's charge, by about 1 eV for each unit.", "warnings": ["Some of these results are doubtful; see the notes after them."], "definitions": "A level is the Fermi level at which two relaxed charges are equal in energy, whatever barrier lies between them. A vertical level keeps the atoms of its first charge, and has no attraction between electron and hole. Each method's edges are its own highest filled and lowest empty levels of the same cell with nothing added. They can be tail states, and they and the film's own traps can lie on the miscoordinated atoms that a fast quench leaves. U is the level at which a charge gains an electron less that at which it loses one. It is given only at sites where every carrier is on or beside the defect, and the spin on the Li changes in both steps with no bond between anions made or broken, so its mean needn't be the difference of the mean levels. A carrier counts as spread if under about half of it lies in a sphere of 15 atoms' volume. So small a cell can't hold a shallow, hydrogen-like state. A state with no unpaired electron is spin-restricted. Each method has its own state of each charge, which is the lowest that it found, except that one with a spread carrier has to be 0.7 eV lower to count, and one with a carrier trapped elsewhere 0.5 eV. Charges that weren't tried can be lower, as the film itself can trap further carriers. A bond is any contact within 0.45 Å of the covalent radii's sum that no third atom bridges at over 80°. Formation energies have the Fermi level at the method's own valence edge, and exchange atoms with bcc Li. They leave out what the glass itself gained, where undoing the defect shows a gain. If the Li held all the change, its formal valence would be the charge. An atom's spin or share is that in its Voronoi cell.", "charges_tried": ["+1", "0"], "site": "5 of 6", "place_angstrom": [6.37, 9.82, 9.59], "the_host_cells_atoms_by_number_of_bonds_in_r2scan": {"Nb": {"4": 1, "5": 11, "6": 17, "7": 1}, "O": {"1": 2, "2": 53, "3": 20}}, "structure_before_relaxing_made_from_the_r2scan_host": {"lattice_angstrom": [[11.765, 0.346, 0.463], [0.338, 11.772, 0.193], [0.458, 0.195, 11.737]], "positions_angstrom": {"Nb1": [0.79, 10.2, 6.24], "Nb2": [12.47, 1.19, 11.89], "Nb3": [1.49, 6.69, 4.78], "Nb4": [5.29, 5.58, -1.07], "Nb5": [4.36, 4.09, 1.73], "Nb6": [7.55, 4.98, 6.65], "Nb7": [2.2, 2.2, 2.09], "Nb8": [11.24, 4.15, 4.34], "Nb9": [8.35, 6.76, 0.3], "Nb10": [4.8, 3.25, 8.21], "Nb11": [9.08, 1.04, 11.5], "Nb12": [4.01, 11.77, 6.88], "Nb13": [5.08, 6.5, 4.51], "Nb14": [8.34, 4.84, 3.07], "Nb15": [8.82, 11.55, 6.56], "Nb16": [6.08, 11.18, 3.95], "Nb17": [5.52, 1.91, 11.16], "Nb18": [8.27, 1.8, 3.25], "Nb19": [3.33, 7.57, 1.54], "Nb20": [2.2, 5.88, 8.24], "Nb21": [0.61, 7.03, 11.44], "Nb22": [7.99, 2.19, 8.16], "Nb23": [2.38, 4.13, 10.76], "Nb24": [0.87, 10.51, 2.73], "Nb25": [4.65, 8.54, 8.69], "Nb26": [7.08, 8.17, 2.81], "Nb27": [10.36, 7.91, 3.52], "Nb28": [7.58, 8.54, 6.24], "Nb29": [1.49, 10.06, 9.87], "Nb30": [3.66, 10.77, 0.98], "O31": [5.0, 7.68, 2.79], "O32": [10.03, 5.67, 3.71], "O33": [2.4, 11.08, 11.59], "O34": [6.15, 8.44, 7.46], "O35": [8.79, 1.87, 9.79], "O36": [7.27, 10.56, 5.39], "O37": [6.18, 8.22, 4.78], "O38": [1.01, 4.97, 4.19], "O39": [5.41, 7.64, 10.11], "O40": [1.24, 6.86, 9.46], "O41": [8.56, 4.01, 7.96], "O42": [12.62, 10.05, 8.58], "O43": [7.14, 1.39, 11.82], "O44": [10.91, 3.61, 5.91], "O45": [2.01, 7.26, 0.27], "O46": [4.13, 2.13, 1.07], "O47": [5.83, 4.9, 9.09], "O48": [11.71, 11.99, 1.97], "O49": [2.35, 9.48, 2.19], "O50": [8.15, 4.3, 5.12], "O51": [5.01, 11.99, 11.35], "O52": [-0.39, 7.15, 4.54], "O53": [7.17, 3.37, 2.74], "O54": [10.77, 10.81, 6.53], "O55": [2.12, 0.3, 1.94], "O56": [8.61, 5.14, 1.19], "O57": [8.76, 0.69, 4.69], "O58": [9.37, 1.28, 7.24], "O59": [3.56, 5.47, 10.35], "O60": [3.63, 4.52, 7.63], "O61": [12.64, 12.24, 10.32], "O62": [10.8, 1.99, 11.67], "O63": [3.57, 7.28, 7.94], "O64": [3.97, 2.9, 10.03], "O65": [6.37, 3.26, 7.07], "O66": [7.06, 0.58, 7.3], "O67": [2.55, 4.09, 1.18], "O68": [3.44, 6.8, 5.23], "O69": [3.22, 9.37, 9.68], "O70": [2.2, 11.53, 6.79], "O71": [5.84, 5.68, 6.0], "O72": [1.29, 6.07, 6.66], "O73": [4.59, 11.41, 5.15], "O74": [4.83, 11.02, 2.43], "O75": [0.92, 5.17, 11.52], "O76": [8.89, 7.62, 2.11], "O77": [12.29, 9.37, 11.46], "O78": [0.57, 2.5, 2.91], "O79": [7.6, 6.19, 10.76], "O80": [6.26, 2.19, 9.37], "O81": [4.62, 9.24, 12.29], "O82": [9.64, 3.17, 3.31], "O83": [1.54, 4.19, 9.13], "O84": [4.03, 1.69, 7.37], "O85": [4.74, 5.02, 3.33], "O86": [11.38, 7.35, 1.97], "O87": [6.39, 1.06, 3.55], "O88": [2.25, 7.05, 3.0], "O89": [1.86, 2.34, 11.74], "O90": [3.43, 2.86, 3.23], "O91": [4.37, 5.96, 0.87], "O92": [8.67, 0.84, 1.8], "O93": [1.03, 11.16, 4.41], "O94": [6.87, 7.86, 0.9], "O95": [7.15, 10.0, 2.79], "O96": [8.67, 8.35, 4.41], "O97": [5.46, 3.9, 0.05], "O98": [7.09, 6.17, 3.48], "O99": [10.44, 7.38, 11.3], "O100": [9.7, 11.16, 11.33], "O101": [4.34, -1.3, 7.75], "O102": [11.19, 9.64, 3.36], "O103": [1.41, 8.65, 5.49], "O104": [8.65, 9.69, 7.24], "O105": [8.22, 6.78, 6.69], "Li106": [6.37, 9.82, 9.59]}}, "gap_in_hse06_ev": 4.34, "gap_in_r2scan_ev": 3.25, "levels": [{"charges": "+1/0", "above_valence_edge_in_hse06_ev": 4.07, "below_conduction_edge_in_hse06_ev": 0.27, "above_valence_edge_in_r2scan_ev": 3.17, "notes_on_hse06": ["Here the spin changes on the atoms beside the Li, and hardly on the Li itself."]}], "vertical_levels": [{"from_charge": "0", "to_charge": "+1", "above_valence_edge_in_hse06_ev": 3.34, "below_conduction_edge_in_hse06_ev": 1.0}], "states_in_hse06": [{"charge": "+1", "unpaired_electrons": 0, "lowest_of_the_charges_tried_at_fermi_levels": "below 4.07 eV", "formation_energy_in_r2scan_ev": -4.86, "correction_included_in_hse06_ev": 0.09, "bonds_of_the_added_Li": "O at 1.85, O at 1.97, O at 2.06, O at 2.15 Å", "unpaired_electrons_tried_in_either_method": [0], "starts": {"HSE06": 1, "r²SCAN": 7}, "largest_force_ev_per_angstrom": 0.036, "relaxed_positions_of_atoms_that_moved_over_0.15_angstrom": {"O34": [6.19, 8.58, 7.52], "O35": [8.82, 1.74, 9.67], "O57": [8.81, 0.59, 4.55], "O58": [9.24, 1.47, 6.96], "O66": [7.16, 0.38, 7.45], "O101": [4.45, -1.21, 7.81], "Li106": [6.76, 10.5, 8.01]}}, {"charge": "0", "unpaired_electrons": 1, "carriers": "on or beside the defect", "lowest_of_the_charges_tried_at_fermi_levels": "above 4.07 eV", "formation_energy_in_r2scan_ev": -1.69, "bonds_of_the_added_Li": "O at 1.87, O at 1.98, O at 2.09, O at 2.10 Å", "atoms_with_most_spin": [{"atom": "Nb28", "spin": 0.55, "from_the_added_atom_angstrom": 2.8, "bonds": "O at 1.88, O at 1.98, O at 2.02, O at 2.04, O at 2.07, O at 2.27 Å"}], "other_minima": [{"uncorrected_energy_over_this_in_hse06_ev": -0.1, "unpaired_electrons": 1, "carriers": "some trapped elsewhere in the film"}], "unpaired_electrons_tried_in_either_method": [1], "starts": {"HSE06": 2, "r²SCAN": 15}, "largest_force_ev_per_angstrom": 0.031, "relaxed_positions_of_atoms_that_moved_over_0.15_angstrom": {"O34": [6.19, 8.54, 7.61], "O58": [9.27, 1.44, 7.04], "O66": [7.13, 0.42, 7.43], "Li106": [6.75, 10.52, 7.99]}}], "notes_on_the_results": {"warnings": ["A later check found that this learned potential's quench tends to leave Nb₂O₅ too open. We haven't tested how that affects the defects."]}}